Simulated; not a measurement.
{"formula": "Fe2NiZn", "space_group": "P4mm", "property": "magnetic ground state among collinear orders", "method": {"name": "r²SCAN", "program": "dft", "known_error": "On metals of V to Ni other than oxides and halides in our tests, it told rightly whether a magnet has a net moment or is an antiferromagnet in 82 of 96, made strong magnets' net moments 14% too large on average, and gave moments to 13 of 22 that have no magnetic order. Its competing phases and elements may have used any of our builds. Put on one zero, their energies agreed within 0.13 meV per atom in nine of ten, but about one magnetic run in fifty ended in another state."}, "notes": ["The moments are spins alone, and a site's is that within a sphere whose radius is about 0.4 of its atom's shortest bond.", "A label such as Fe1 counts that element's sites, in the structure's order.", "Moments that are too large can reverse the polarisation's sign, as they do in iron.", "r²SCAN puts the magnetic metals Cr, Fe and Co too low in energy beside many of their compounds, so one that has been made can seem unstable, most of all where that element is among its competing phases.", "In our tests r²SCAN made most magnetic metals' net moments too large, a few by over half. A weak moment can be several times too large, and even a large one may not be real."], "caution": "Some of these results are doubtful; see the notes after them.", "values": {"magnetic_order": "ferromagnetic", "kind_of_order_is_decided_in_this_method": true, "net_moment_μB_per_formula_unit": 5.96, "magnetisation_T": 1.46, "site_moments_μB": {"Fe1": 2.84, "Fe2": 2.97, "Ni": 0.47, "Zn": -0.05}, "spin_polarisation_at_fermi_level_percent": -46, "list_of_orders": [{"order": "parallel spins", "energy_meV_per_magnetic_atom": 0}, {"order": "spins opposed in none of the Fe1–Fe1 pairs at 2.55 Å, none of the Fe2–Fe2 pairs at 2.55 Å, none of the Fe1–Fe2 pairs at 2.63 Å and all at 5.69 Å", "energy_meV_per_magnetic_atom": 12.9}, {"order": "spins opposed in 1/4 of the Fe1–Fe1 pairs at 2.55 Å, 1/4 of the Fe2–Fe2 pairs at 2.55 Å, 1/4 of the Fe1–Fe2 pairs at 2.63 Å and 3/4 at 5.69 Å", "energy_meV_per_magnetic_atom": 159}, {"order": "spins opposed in all of the Fe1–Fe1 pairs at 2.55 Å, none of the Fe2–Fe2 pairs at 2.55 Å, half of the Fe1–Fe2 pairs at 2.63 Å and half at 5.69 Å", "energy_meV_per_magnetic_atom": 283}]}, "structure": {"cell": {"a": 2.546, "c": 7.321}, "sites": [["Fe", "1a", 0, 0, 0], ["Fe", "1b", 0.5, 0.5, 0.2615], ["Ni", "1a", 0, 0, 0.4956], ["Zn", "1b", 0.5, 0.5, 0.7352]], "relaxed_in": "r²SCAN", "starting_structure": "a calculated one from the Alexandria database"}, "ground_state": {"method": "r²SCAN", "program": "dft", "energy_above_hull_meV_per_atom": 76}, "notes_on_the_results": {"notes": ["By their coarse meshes of k-points, the list's energies can be several meV off.", "The polarisation is averaged over about 0.1 eV, and is negative since it favours the minority spin.", "This is the lowest state found from 14 collinear starts. The list's distances and energies, per Fe, are from rougher runs with fewer k-points, on the structure relaxed from parallel spins. With the two compared states relaxed and with the full k-points, the best other state lies 12.1 meV per Fe higher. The list leaves out further states, from +174 up."]}}